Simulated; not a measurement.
{"material": "amorphous Si₅₂Mg₄₈ oxynitride with 41% N", "family": "silicate glasses and oxynitrides", "design": {"base": "Si", "second": "Mg", "second_percent": 48, "third": null, "third_percent": 0, "fourth": null, "fourth_percent": 0, "nitrogen": 41}, "nominal_atomic_percent": {"Mg": 21.23, "N": 22.87, "O": 32.91, "Si": 22.99}, "method": "One cell of this glass, which learned potentials quenched from the melt and DFT then relaxed. One cell's values scatter about the glass's. Springs kept the hot anions from pairing. So fast a quench leaves more disorder than a real glass has, and the composition may really crystallise or unmix. VASP then calculated the cells in r²SCAN+rVV10 at one k-point, without spin. A cell counts as relaxed if no force is over 0.15 eV/Å. A learned potential proposes how the ions follow a strain or a field, and directions in which it slides are pinned. That can leave one cell's modulus a fifth too high. The moduli are Voigt's averages, an upper bound. Neighbours are counted within 1.32 times the cation's usual distance to its three nearest anions, and their means are over the cations. The mean bond length averages each kind of bond's median. The formation energy is from the elements' crystals and molecules, whose runs had their own cutoff and k-meshes, with no correction. The electrons' responses are plain r²SCAN's. The spectrum is of independent electrons on a finer mesh, with the empty bands raised by HSE06's shift. Tauc's line is fitted where α is 30,000 to 200,000 per cm, and no gap is given where it ends well below the cells' lowest transitions. The index is at 633 nm, from ε∞ in a finite field, with that spectrum's dispersion.", "check_against_measurements": {"summary": "Against measurements on dense films and bulk glasses of oxides and oxynitrides, this method's mean error, and its root-mean-square error in a change, were: density 1% low and 5% (45 cases); Young's modulus 18% low and 21% (29 cases); index 1% high and 3% (34 cases); dielectric constant κ 3% low and 37% (76 cases); Tauc gap 13% low and 23% (31 cases, and 1 with no value). Over amorphous materials of all sorts, they were 1% high and 2% for 50 bond lengths, and 1% high and 13% for 53 coordination numbers. No formation energy or thermal conductivity was compared.", "properties": {"density": {"bar": "met", "least_change_taken_as_resolved": "12%"}, "Young's modulus": {"bar": "missed, with an error in a change of 21% (23% among films), against a bar of 11% and 64% for predicting no change", "least_change_taken_as_resolved": "26%"}, "refractive index": {"bar": "missed, with an error in a change of 4.1% among films, against a bar of 3.5% and 19% for predicting no change", "least_change_taken_as_resolved": "7%"}, "dielectric constant κ": {"bar": "missed, with an error in a change of 37% (45% among films), against a bar of 15% and 90% for predicting no change", "least_change_taken_as_resolved": "45%"}, "Tauc gap": {"bar": "missed, with an error in a change of 23%, against a bar of 9% and 39% for predicting no change", "least_change_taken_as_resolved": "26%"}, "mean bond length": {"bar": "missed, with an error in a change of 2.7% among films, against a bar of 2% and 22% for predicting no change", "least_change_taken_as_resolved": "4%"}, "mean coordination number": {"bar": "missed, with an error in a change of 13% (15% among films), against a bar of 10% and 69% for predicting no change", "least_change_taken_as_resolved": "17%"}}}, "atoms_in_the_cell": {"Mg": 20, "N": 22, "O": 33, "Si": 23}, "density_g_per_cm3": 2.871, "youngs_modulus_gpa": 141.685, "mean_coordination": 4.279, "mean_bond_length_angstrom": 1.886, "formation_energy_ev_per_atom": -2.201, "bulk_modulus_gpa": 107.694, "shear_modulus_gpa": 55.314, "failures": [], "structure_from_the_learned_potential": {"cubic_cell_side_angstrom": 10.458, "positions_angstrom": {"Mg": [[4.124, 7.328, 9.268], [0.061, 3.125, 0.074], [7.629, 9.498, 3.352], [2.421, 0.87, 5.493], [9.62, 1.585, 8.066], [3.871, 3.967, 5.177], [3.23, 0.279, 0.976], [0.607, 4.758, 2.408], [6.901, 6.596, 9.224], [10.104, 9.075, 5.475], [6.559, 2.838, 7.521], [3.859, 8.508, 3.842], [8.27, 1.089, 5.489], [6.067, 2.186, 3.014], [5.922, 5.645, 3.361], [8.92, 4.343, 7.822], [8.511, 9.283, 8.187], [2.526, 7.89, 0.981], [2.334, 2.206, 8.368], [7.992, 10.195, 0.483]], "N": [[9.709, 9.378, 9.954], [8.985, 0.402, 2.345], [4.289, 2.033, 1.428], [4.415, 9.173, 8.134], [2.161, 9.372, 9.832], [0.074, 2.659, 2.217], [6.677, 0.605, 4.339], [0.299, 3.545, 4.773], [4.895, 3.87, 3.414], [0.55, 7.434, 1.139], [0.773, 1.416, 9.491], [6.13, 2.593, 9.568], [0.721, 0.746, 4.214], [5.963, 8.811, 5.895], [8.858, 3.019, 9.363], [7.844, 5.928, 2.703], [5.139, 6.664, 7.717], [8.387, 7.926, 4.699], [8.547, 2.815, 6.497], [4.152, 0.877, 9.324], [2.468, 4.264, 1.663], [2.378, 5.361, 5.427]], "O": [[3.547, 3.526, 9.673], [5.251, 4.005, 6.534], [3.534, 7.792, 5.789], [7.204, 4.842, 0.259], [7.132, 5.007, 7.911], [6.764, 9.271, 1.645], [4.075, 9.108, 1.532], [8.351, 2.76, 3.827], [9.23, 10.388, 6.766], [8.44, 7.038, 0.157], [7.836, 7.629, 7.454], [2.336, 0.361, 7.354], [6.429, 6.22, 5.522], [2.261, 2.92, 6.503], [5.63, 7.481, 0.081], [1.14, 10.439, 1.453], [8.757, 5.201, 5.149], [7.663, 2.501, 1.402], [0.918, 7.784, 5.91], [3.15, 6.265, 10.456], [5.296, 7.442, 2.898], [2.274, 6.608, 7.82], [5.74, 0.843, 6.972], [6.934, 10.166, 9.124], [2.58, 2.557, 3.671], [10.355, 6.821, 8.986], [4.045, 10.389, 4.884], [10.418, 8.923, 3.374], [1.362, 4.648, 9.575], [0.377, 4.824, 7.266], [2.285, 7.716, 3.043], [9.738, 4.859, 0.989], [10.418, 6.345, 3.531]], "Si": [[7.499, 3.233, 10.284], [8.797, 6.396, 3.994], [4.764, 8.07, 6.859], [5.502, 0.088, 8.474], [0.736, 10.324, 10.167], [2.738, 4.723, 0.1], [3.612, 3.284, 2.463], [3.027, 10.097, 8.605], [9.957, 7.703, 10.356], [7.259, 7.673, 5.927], [5.591, 10.453, 5.425], [0.717, 7.604, 2.775], [0.92, 2.35, 3.674], [1.023, 5.816, 8.467], [8.938, 2.103, 2.394], [2.183, 6.873, 6.119], [9.05, 3.598, 5.096], [4.626, 2.331, 10.22], [5.502, 8.271, 1.491], [5.921, 5.422, 6.908], [8.353, 5.644, 1.146], [0.134, 10.456, 2.784], [1.338, 4.19, 5.979]]}}, "structure_relaxed_by_dft": {"cubic_cell_side_angstrom": 10.441, "positions_angstrom": {"Mg": [[4.108, 7.337, 9.247], [0.062, 3.117, 0.072], [7.622, 9.487, 3.342], [2.414, 0.864, 5.484], [9.62, 1.574, 8.052], [3.871, 3.941, 5.165], [3.22, 0.279, 0.972], [0.603, 4.781, 2.356], [6.879, 6.58, 9.205], [10.08, 9.057, 5.476], [6.565, 2.841, 7.517], [3.864, 8.506, 3.826], [8.227, 1.089, 5.508], [6.065, 2.182, 3.013], [5.923, 5.642, 3.378], [8.914, 4.331, 7.833], [8.498, 9.269, 8.181], [2.518, 7.879, 0.987], [2.335, 2.197, 8.347], [7.981, 10.186, 0.479]], "N": [[9.696, 9.361, 9.942], [8.979, 0.415, 2.33], [4.273, 2.025, 1.425], [4.413, 9.165, 8.108], [2.16, 9.339, 9.817], [0.07, 2.685, 2.219], [6.67, 0.601, 4.323], [0.291, 3.529, 4.788], [4.901, 3.871, 3.401], [0.542, 7.399, 1.145], [0.791, 1.413, 9.487], [6.115, 2.579, 9.549], [0.744, 0.75, 4.189], [5.955, 8.795, 5.877], [8.835, 2.985, 9.357], [7.84, 5.924, 2.7], [5.129, 6.651, 7.7], [8.381, 7.914, 4.695], [8.534, 2.805, 6.504], [4.14, 0.88, 9.295], [2.467, 4.257, 1.653], [2.382, 5.345, 5.424]], "O": [[3.542, 3.522, 9.655], [5.249, 3.984, 6.521], [3.529, 7.779, 5.767], [7.172, 4.836, 0.252], [7.127, 4.994, 7.899], [6.765, 9.252, 1.637], [4.073, 9.1, 1.533], [8.33, 2.762, 3.832], [9.215, 10.371, 6.759], [8.41, 7.032, 0.15], [7.829, 7.615, 7.447], [2.32, 0.353, 7.337], [6.413, 6.209, 5.507], [2.262, 2.9, 6.491], [5.615, 7.467, 0.073], [1.147, 10.414, 1.446], [8.739, 5.192, 5.148], [7.627, 2.51, 1.416], [0.911, 7.765, 5.896], [3.144, 6.263, 10.433], [5.295, 7.428, 2.895], [2.27, 6.607, 7.809], [5.752, 0.847, 6.955], [6.926, 10.153, 9.116], [2.581, 2.588, 3.676], [10.328, 6.8, 8.976], [4.038, 10.372, 4.879], [10.39, 8.911, 3.369], [1.358, 4.64, 9.562], [0.381, 4.808, 7.259], [2.282, 7.718, 3.045], [9.707, 4.851, 0.956], [10.41, 6.327, 3.535]], "Si": [[7.476, 3.222, 10.277], [8.788, 6.384, 3.995], [4.755, 8.054, 6.838], [5.494, 0.098, 8.461], [0.739, 10.298, 10.15], [2.737, 4.718, 0.094], [3.613, 3.287, 2.456], [3.017, 10.073, 8.586], [9.935, 7.687, 10.343], [7.25, 7.662, 5.917], [5.586, 10.434, 5.413], [0.713, 7.594, 2.78], [0.921, 2.363, 3.668], [1.021, 5.807, 8.453], [8.919, 2.116, 2.395], [2.181, 6.858, 6.102], [9.034, 3.59, 5.108], [4.615, 2.323, 10.207], [5.499, 8.256, 1.487], [5.909, 5.407, 6.896], [8.325, 5.639, 1.137], [0.137, 0.001, 2.776], [1.341, 4.175, 5.972]]}}, "run_times": ["melt and quench on the learned potential PET-MAD-S 1.6 (with VASP's single points, to correct its pressure), 6 runs (97 to 104 atoms): 2,839 to 9,139 s each on 4 vCPUs (AMD EPYC, Intel Xeon).", "r²SCAN+rVV10 relaxation in VASP, 6 runs (97 to 104 atoms): 233 to 349 s each on 16 vCPUs (AMD EPYC).", "r²SCAN response to a field in VASP, 4 runs (97 to 104 atoms): 422 to 968 s each on 16 vCPUs (AMD EPYC, Intel Xeon).", "r²SCAN+rVV10 force constants in VASP, 4 runs (97 to 104 atoms): 415 to 769 s each on 16 vCPUs (AMD EPYC, Intel Xeon).", "r²SCAN+rVV10 elastic constants in VASP, 6 runs (97 to 104 atoms): 726 to 830 s each on 16 vCPUs (AMD EPYC).", "HSE06 levels in VASP, 4 runs (97 to 104 atoms): 73 to 125 s each on 16 vCPUs (AMD EPYC, Intel Xeon).", "r²SCAN optical spectrum in VASP, 4 runs (97 to 104 atoms): 267 to 725 s each on 16 vCPUs (AMD EPYC)."]}